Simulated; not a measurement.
{"step": "Si3H8* → SiH3SiH2* + SiH3*", "covered_by": "Cl*, 10 in the cell, or 8.1 a nm²", "face": "tetragonal MoSi₂(112)", "about": "Part of a network of reactions for the thermal atomic layer deposition of MoSi2 on itself. The slab was cut from the crystal at rev-vdW-DF2's lattice (a = 3.215, c = 7.867 Å), and is 8.3 Å thick, with its lowest 57% of atoms held and Si outermost. In rev-vdW-DF2 it had the lowest surface energy of 19 endings of 9 low-index faces that aren't polar, each in its smallest cell, at chemical potentials midway between those of the film's equilibria with its two neighbouring solids. In rev-vdW-DF2's tests of this slab with Cl, CO and an adatom, a finer k-mesh than the energies' moved an energy of adsorption by up to 0.02 eV (1.8%), a wider cell (where the site was the same) by 0.03 eV (2.3%), and more held layers by 0.09 eV (7.4%), where the percentages are of those energies' mean size. Its outer atoms shift off their symmetric places, in patterns that lie within 0.02 eV a cell of one another. The film is taken to be this form of the crystal, though it may grow in another, or be amorphous.", "method": "Plane-wave PAW DFT in our DFT code. rev-vdW-DF2 made the structures and vibrations, from starts that learned potentials proposed, and r²SCAN+rVV10, optB88-vdW and RPBE are single points on those structures. optB88-vdW is close kin to rev-vdW-DF2, so their agreement shows little. RPBE has no dispersion, so it binds large fragments too weakly, to the slab and to each other. A star marks what is adsorbed. Energies are electronic, with no zero-point energy unless they say so. PET-MAD ran with D3 dispersion. The slab is Mo24Si60, with its lowest 48 atoms held, in a cell of 1.24 nm² by 27.5 Å, with a dipole correction. Its k-mesh is 2×2 shifted for structures and 3×3 for energies, which are extrapolated from a Gaussian smearing of 0.2 eV. Each energy had a search for lower electronic states. rev-vdW-DF2's also tested for a magnet, and the other methods have spin only where it found one. In a bond or a structure the slab's atoms are marked (s) and the layer's (l), and z is from the slab's highest atom under the layer alone. Atoms count as bonded within 1.22 times the sum of their covalent radii plus 0.1 Å, and hollows of different stacking aren't told apart. Wavenumbers are with the slab held still, so by the reduced mass the stretch of a bond to one of its atoms is too low, by up to about half where that atom is much the lighter. The layer is held still too, so the stretch of a heavy atom's bond to one of its light atoms can be several times too low. The layer's copies are spectators, and whatever the equation names is added to them. Every structure has that same count, which stay whole on the slab but are arranged anew, and its energy is taken against the layer alone, as its own search arranged it, which needn't be the lowest way. What is added can squeeze the spectators into the rest of a small cell, which can cost more than on a wide face at this coverage. Only a metal atom that is added, bare or in a complex, may bond to spectators, and not if one of its ligands is their like. Any other bond to one counts as another species, and so as another step. Whether such a layer would form, or last at a process's temperature, isn't tested here. Each reactant and product is at its lowest found, in a cell of its own with the whole layer. But Si3H8* was sought by landing the free molecule, so a lower form may lie behind a barrier. A path may pass through such a form, and the values still count from the given one.", "the_layer_alone_in_rev-vdW-DF2": {"copies_by_their_bonds": {"Cl to 1 Si": 7, "Cl to 1 Mo and 1 Si": 3}, "it_rebuilds_the_face": "It moves atoms of the slab by up to about 1.3 Å."}, "search": "The learned potential PET-MAD began 36 scans and 80 guesses with the bonds half made, tried tops in 144 further arrangements of the spectators, and refined the lowest. DFT tried 1 of its lowest paths, and a lower one may exist. Moves between sites, of the spectators too, are taken to be faster than the step.", "known_errors": ["Against 15 barriers of small molecules on Ru, Rh, Ir and NiAl, derived from measurements (three are those of functionals that match molecular beams, one of them RPBE), the mean absolute error was 0.41 eV (46% of the mean size) in rev-vdW-DF2, 0.50 (55%) in r²SCAN+rVV10, 0.35 (39%) in optB88-vdW and 0.16 (18%) in RPBE. On average rev-vdW-DF2 put the 7 from the gas 0.56 eV (77%) too low, the 5 splittings on the surface 0.29 eV (31%) too low and the 3 recombinations 0.28 eV (22%) too high. In rev-vdW-DF2, 29 differences between them of over 0.2 eV (0.87 on average) were 58% off, and 86% had the right sign. So rev-vdW-DF2 missed our pass mark (0.2 eV and 25%, with differences under 50% off and 85% right in sign). RPBE met it. Trends between faces are barely tested. No measured case had a halogen, a precursor or a large ligand, or was on Mo or a silicide.", "That check is of clean faces. Among spectators only two values were checked, water's binding among O on Ru and CO's barrier to burning among O on Rh (with 0.44 of a layer, against the measured 0.5), and the mean absolute error was 0.18 eV (20% of the mean size) in rev-vdW-DF2, 0.33 (37%) in r²SCAN+rVV10, 0.18 (21%) in optB88-vdW and 0.27 (30%) in RPBE. These are too few for a pass.", "A lower arrangement may exist. A fragment that is no step's reactant has seldom had such a start.", "Of 161 random states and tops on covered faces, a search twice as long from another seed found one lower by over 0.1 eV for 29 (18%), by 1.12 eV at most, and only a higher one for 25. It found one for 1 of the 2 that had none.", "In 14 random cases with no spin in the narrower cells, VASP's r²SCAN+rVV10 gave the saddles' heights over their two ends within 0.008 eV of this program's on average (1.0% of their mean size), and 0.04 eV at worst."], "outcome": "The top is a saddle that was converged on DFT's forces, with a negative curvature along its mode. DFT relaxations from its two sides gave the structures before and after it. Those could stop at 0.05 eV/Å, so either may be a shelf and no true minimum. It's the highest point of a path of several stages, not all of which DFT followed.", "top_above_the_reactants_eV": {"covered": {"rev-vdW-DF2": 2.79, "r²SCAN+rVV10": 2.94, "optB88-vdW": 3.15, "RPBE": 3.78, "range": "0.99 eV, 31% of their mean size (0.36 eV without RPBE)"}, "clean": {"rev-vdW-DF2": 0.53, "r²SCAN+rVV10": 0.5, "optB88-vdW": 0.63, "RPBE": 0.76}}, "top_above_the_free_molecule_eV": {"covered": {"rev-vdW-DF2": 2.3, "r²SCAN+rVV10": 2.45, "optB88-vdW": 2.48, "RPBE": 4.26, "range": "1.96 eV, 68% of their mean size (0.18 eV without RPBE)", "signs": "agree"}, "clean": {"rev-vdW-DF2": -0.02, "r²SCAN+rVV10": -0.03, "optB88-vdW": -0.01, "RPBE": 1.03}}, "top_above_the_products_eV": {"covered": {"r²SCAN+rVV10": 2.08, "optB88-vdW": 2.12, "RPBE": 2.19}, "clean": {"rev-vdW-DF2": 1.84, "r²SCAN+rVV10": 1.97, "optB88-vdW": 1.93, "RPBE": 2.11}}, "reaction_energy_eV": {"covered": {"r²SCAN+rVV10": 0.86, "optB88-vdW": 1.02, "RPBE": 1.59, "signs": "agree"}, "clean": {"rev-vdW-DF2": -1.31, "r²SCAN+rVV10": -1.47, "optB88-vdW": -1.29, "RPBE": -1.36}}, "rise_of_the_top_from_the_clean_face_eV": {"rev-vdW-DF2": 2.32, "r²SCAN+rVV10": 2.48, "optB88-vdW": 2.49, "RPBE": 3.23, "range": "0.91 eV, 35% of their mean size (0.17 eV without RPBE)", "signs": "agree"}, "rates": {"about": "By transition-state theory, at kT/h over the highest in free energy of the top and the two sides, with no tunnelling, diffusion or count of equivalent paths. Where two fragments meet, a constant is per site, and is to be multiplied by both coverages. The adsorbate's atoms vibrate harmonically on a rigid slab, with imaginary modes and those under 50 cm⁻¹ raised to that, which understates the entropy of what is loosely bound. They leave out the layer's own vibrations and the entropy of its arrangements.", "°C": [200, 300, 400], "forward": {"rev-vdW-DF2_zero_point_change_to_the_top_eV": -0.06, "rev-vdW-DF2_prefactor_over_the_top_at_300_°C_per_s": "3.8e+11", "log10_rate_constant_per_s": {"rev-vdW-DF2": [-17.6, -12.5, -8.9], "r²SCAN+rVV10": [-19.2, -13.8, -10.0], "optB88-vdW": [-21.3, -15.6, -11.5], "RPBE": [-28.1, -21.1, -16.3], "range": [10.5, 8.6, 7.4], "range_without_RPBE": [3.7, 3.1, 2.6]}}, "backward": {"rev-vdW-DF2_zero_point_change_to_the_top_eV": -0.08, "rev-vdW-DF2_prefactor_over_the_top_at_300_°C_per_s": "1.7e+13", "log10_rate_constant_per_s": {"rev-vdW-DF2": [-7.1, -3.5, -1.0], "r²SCAN+rVV10": [-8.2, -4.4, -1.7], "optB88-vdW": [-8.6, -4.8, -2.0], "RPBE": [-9.4, -5.4, -2.5], "range": [2.3, 1.9, 1.5], "range_without_RPBE": [1.5, 1.3, 1.0]}}, "from_the_gas": {"about": "Of an ideal gas that is trapped at every collision, and then either leaves or takes this step, on 15 sites a nm². It assumes a free way to where the path begins, which may be a ready hole in the layer, so the real chance may be orders of magnitude lower.", "collisions_per_site_and_s_at_10_Pa": [8400.0, 7600.0, 7000.0], "log10_chance_per_collision_if_the_way_in_is_free": {"rev-vdW-DF2": [-30.1, -25.7, -22.6], "r²SCAN+rVV10": [-31.6, -27.0, -23.7], "optB88-vdW": [-31.9, -27.2, -23.9], "RPBE": [-51.0, -42.9, -37.2], "range": [20.9, 17.2, 14.6], "range_without_RPBE": [1.8, 1.5, 1.3]}}}, "in_rev-vdW-DF2": {"apart": {"Si3H8*": "it lies clear of the slab", "SiH3SiH2*": "Si to 1 Si", "SiH3*": "Si to 1 Mo and 1 Si; H to 1 Si"}, "along_the_path": {"before": {"eV_against_the_top_on_the_structures_mesh": -0.24, "parting_Si5–Si8_Å": 2.36, "bonded": "Si to 1 Mo and 2 Si; H to 1 Mo; H to 1 Si"}, "top": {"eV_against_the_top_on_the_structures_mesh": 0.0, "parting_Si5–Si8_Å": 2.52, "bonded": "Si to 1 Si; Si to 1 Mo and 3 Si; H to 1 Mo"}, "after": {"eV_against_the_top_on_the_structures_mesh": -0.82, "parting_Si5–Si8_Å": 3.45, "bonded": "Si to 1 Si; Si to 1 Mo and 1 Si; H to 1 Mo"}}, "at_the_top": {"bonds_to_the_slab_Å": {"Si5–Si(s)": [2.74], "Si8–Mo(s)": [2.52], "Si8–Si(s)": [2.75, 2.75, 2.82], "H10–Mo(s)": [1.73]}, "own_bonds_Å": {"Si1–H2": 1.49, "Si1–H3": 1.49, "Si1–H4": 1.49, "Si1–Si5": 2.36, "Si5–H6": 1.49, "Si5–H7": 1.49, "Si5–Si8": 2.52, "Si8–H9": 1.5, "Si8–H11": 1.51}, "bader_charge_e": -0.02, "bader_charges_e": {"Si1": 2.06, "Si5": 1.11, "Si8": 1.39}, "work_function_eV": {"the_layer_alone": 5.7, "with_it": 5.2}, "wavenumbers_cm-1": "38i 49 69 100 116 123 142 251 270 340 372 406 415 442 478 586 608 619 639 687 835 858 891 910 913 1817 2035 2077 2146 2149 2157 2161 2192", "to_the_nearest_spectators_Å": ["H10–Cl(l) 2.26", "H11–Cl(l) 2.46", "H6–Cl(l) 2.51"], "structure_Å": "Si1 0.00 0.00 3.69; H2 -0.54 0.45 5.01; H3 -0.45 -1.40 3.41; H4 1.49 0.07 3.71; Si5 -0.89 1.47 2.07; H6 -0.14 2.75 2.06; H7 -2.31 1.81 2.40; Si8 -1.75 -0.28 0.47; H9 -2.83 -0.66 1.44; H10 -3.05 0.77 -0.53; H11 -0.57 -1.18 0.75; Si(s) -0.11 1.68 -0.54; Mo(s) -2.15 0.33 -1.94; Si(s) 0.31 -0.52 -1.34; Si(s) -3.03 -2.06 -1.29; Cl(l) -5.18 1.49 -0.30; Cl(l) 0.04 -3.50 0.24; Cl(l) -0.40 5.02 1.02"}}, "notes": ["In RPBE the reactant lies above the free molecule at this structure, so barriers and rates from that state mean little there."], "notes_on_the_results": {"doubts": ["Si3H8*, with the layer, moves an atom of the slab by about 1.36 Å, so it doesn't simply lie on the face as that was cut.", "SiH3SiH2*, with the layer, moves an atom of the slab by about 1.47 Å, so it doesn't simply lie on the face as that was cut.", "SiH3*, with the layer, moves an atom of the slab by about 1.77 Å, so it doesn't simply lie on the face as that was cut.", "The top, with the layer, moves an atom of the slab by about 1.21 Å, so it doesn't simply lie on the face as that was cut."]}, "run_times": ["a search for a fragment's layers with the learned potential PET-MAD (102 atoms): 1,778 s on 16 vCPUs (AMD EPYC).", "anneals by molecular dynamics, and relaxations with a learned potential, and not DFT (94 atoms): 93 s on one shared H100.", "relaxations with a learned potential, and not DFT (94 atoms): 1 s on one shared H100.", "rev-vdW-DF2 relaxation of a slab in our DFT code, 5 runs (94 atoms): 45 to 181 s each on 16 vCPUs (AMD EPYC, Intel Xeon).", "rev-vdW-DF2 single point on a slab in our DFT code, with a search for lower electronic states, 4 runs (94 to 105 atoms): 84 to 849 s each on 16 vCPUs (AMD EPYC, Intel Xeon).", "a search for a fragment's poses with the learned potential PET-MAD (95 atoms): 628 s on 16 vCPUs (AMD EPYC).", "a search for a step's saddles with the learned potential PET-MAD, 2 runs (95 to 105 atoms): 2,230 to 2,429 s each on 16 vCPUs (AMD EPYC, Intel Xeon).", "a search for a fragment's poses among spectators with the learned potential PET-MAD (105 atoms): 657 s on 16 vCPUs (AMD EPYC).", "rev-vdW-DF2 search for a saddle and its ends in our DFT code, with the learned potential PET-MAD choosing the steps (105 atoms): 481 s on 16 vCPUs (Intel Xeon).", "r²SCAN+rVV10 single point on a slab in our DFT code, with a search for lower electronic states, 2 runs (94 to 105 atoms): 310 to 399 s each on 16 vCPUs (Intel Xeon).", "optB88-vdW single point on a slab in our DFT code, with a search for lower electronic states, 2 runs (94 to 105 atoms): 53 to 60 s each on 16 vCPUs (AMD EPYC, Intel Xeon).", "RPBE single point on a slab in our DFT code, with a search for lower electronic states, 2 runs (94 to 105 atoms): 41 to 52 s each on 16 vCPUs (AMD EPYC, Intel Xeon).", "rev-vdW-DF2 force constants of an adsorbate by finite differences in our DFT code, 2 runs (105 atoms): 386 to 972 s each on 16 vCPUs (AMD EPYC)."]}